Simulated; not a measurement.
{"formula": "VO(AsO4)", "space_group": "Pna2_1", "property": "Bader charges", "method": {"name": "r²SCAN, with Bader's analysis of the density", "program": "our DFT code", "known_error": "In our tests on over 100 crystals, our DFT code's and VASP's mean charges of an element differed by 0.01 e in the median, and by about 0.3 e at most, in perchlorates, where our DFT code's match a calculation with all the electrons."}, "notes": ["Sites are numbered by element in the order of the structure's list, and are given only where an element's atoms differ by 0.05 e or more.", "A Bader charge is not an oxidation state: in a salt it's usually smaller, and in an alloy it also counts how the atoms share the space.", "Our own script averages the atoms' charges, and gives any maximum of the density on a bond between two like atoms of a non-metal or metalloid to those atoms.", "The remaining notes are on the crystal's structure and ground state.", "The crystal lies 66 meV per atom above another structure of this formula, one built by analogy with a form of VPO₅, in space group Cc.", "In our tests on thirteen oxides of pentavalent V, the gap in r²SCAN was from 13% narrower than the measured one to 30% wider, and more often wider."], "caution": "The crystal's structure or ground state is in some doubt; see the notes after the results.", "values": {"mean_charges_e": {"V": 2.41, "As": 2.9, "O": -1.06}, "charges_of_unlike_sites_e": {"O1": -0.78, "O2": -1.13, "O3": -1.18, "O4": -1.08, "O5": -1.14}, "mean_basin_volumes_Å3": {"V": 6.3, "As": 8.0, "O": 15.5}}, "structure": {"cell": {"a": 11.107, "b": 6.471, "c": 5.259}, "sites": [["V", "4a", 0.0592, 0.1643, 0], ["As", "4a", 0.154, 0.4704, 0.4456], ["O", "4a", 0.0147, 0.0412, 0.2507], ["O", "4a", 0.0925, 0.7066, 0.4628], ["O", "4a", 0.102, 0.3, 0.6485], ["O", "4a", 0.1315, 0.3852, 0.138], ["O", "4a", 0.1962, 1.0016, 0.962]], "relaxed_in": "r²SCAN", "starting_structure": "a calculated one from the Alexandria database"}, "ground_state": {"method": "r²SCAN", "program": "our DFT code", "energy_above_hull_meV_per_atom": 66, "magnetic_order": "none"}, "notes_on_the_results": {"notes": ["The basins leave out 3% of the cell, where the density is under 0.001 electrons per bohr³.", "The remaining notes are on the crystal's structure and ground state.", "Another structure of this formula, a measured one (COD 2229493) in space group P2_1/c, lies 59 meV per atom below the crystal."]}, "run_times": {"this_property": ["Our DFT code, r²SCAN single point with Bader charges (28 atoms, 108 k-points): 33 s on 16 vCPUs (Intel Xeon)."]}}